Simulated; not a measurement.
{"formula": "K2U2O7", "space_group": "P2_1/c", "property": "electric field gradients and quadrupole couplings", "method": {"name": "r²SCAN", "program": "dft", "known_error": "In our tests on 74 crystals, 83 quadrupole couplings of various elements lay typically 10% from the measured ones, and within 25% four times in five, though small ones can be far off."}, "notes": ["The gradients are for atoms at rest. Vzz is the tensor's principal value of largest size. A coupling is the size of eQVzz/h, for the isotope's tabulated quadrupole moment Q (Stone, IAEA, INDC(NDS)-0833, 2021). A site's number counts its element's sites in the structure's order. The gradients are calculated with harder PAW data than usual, which can change the gradients at elements other than U by about a tenth.", "Spin–orbit coupling is left out, which can move the gradients at and beside U. In our tests it moved some heavy elements' by next to nothing, and Bi's in Bi₂Se₃ by over half.", "The remaining notes are on the crystal's structure and ground state.", "Where empty 5f levels set the gap, that in r²SCAN can be far narrower than a hybrid functional's, and we haven't tested it against measurement.", "With spin–orbit coupling a gap in r²SCAN is usually too narrow, so it needn't be nearer the real one than the gap without."], "caution": "Some of these results are doubtful; see the notes after them.", "structure": {"cell": {"a": 7.02, "b": 8.006, "c": 6.972, "beta": 109.76}, "sites": [["K", "4e", 0.4941, 0.1191, 0.2287], ["U", "4e", 0.0064, 0.6228, 0.7776], ["O", "2a", 0, 0, 0], ["O", "4e", 0.0173, 0.6383, 0.1098], ["O", "4e", 0.2748, 0.1376, 0.8155], ["O", "4e", 0.2876, 0.6202, 0.8713]], "relaxed_in": "r²SCAN", "starting_structure": "a measured one from the Crystallography Open Database"}, "values": {"sites": {"K": {"Vzz_1e21_V_per_m2": -0.97, "asymmetry": 0.97, "isotope": "39K", "quadrupole_coupling_size_MHz": 1.42, "highest_NQR_line_MHz": 0.812}, "U": {"Vzz_1e21_V_per_m2": -65.6, "asymmetry": 0.68, "Vzz_axis": "at 89° to its shortest bond (to O)"}, "O1": {"Vzz_1e21_V_per_m2": -3.97, "asymmetry": 0.77, "isotope": "17O", "quadrupole_coupling_size_MHz": 2.45, "highest_NQR_line_MHz": 0.675}, "O2": {"Vzz_1e21_V_per_m2": -4.32, "asymmetry": 0.1, "isotope": "17O", "quadrupole_coupling_size_MHz": 2.67, "highest_NQR_line_MHz": 0.801}, "O3": {"Vzz_1e21_V_per_m2": 1.66, "asymmetry": 0.53, "isotope": "17O", "quadrupole_coupling_size_MHz": 1.03, "highest_NQR_line_MHz": 0.293}, "O4": {"Vzz_1e21_V_per_m2": 1.6, "asymmetry": 0.62, "isotope": "17O", "quadrupole_coupling_size_MHz": 0.99, "highest_NQR_line_MHz": 0.279}}}, "ground_state": {"method": "r²SCAN", "program": "dft", "energy_above_hull_meV_per_atom": 0, "magnetic_order": "none"}, "notes_on_the_results": {"notes": ["Where the asymmetry is near 1, Vzz's sign and axis say little.", "The remaining notes are on the crystal's structure and ground state.", "Its volume ends 5% larger than in the measured structure from which it began, which is beyond the usual error.", "The crystal's relaxation began in space group P2_1 with 22 atoms in the primitive cell, and ended within 0.03 Å of the higher symmetry of space group P2_1/c."]}, "run_times": {"this_property": ["r²SCAN single point with electric field gradients (22 atoms, 120 k-points, 800 eV cutoff): 86 s on 16 vCPUs (AMD EPYC)."]}}